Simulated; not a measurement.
{"formula": "CaMgPd", "space_group": "P-62m", "property": "electric field gradients and quadrupole couplings", "method": {"name": "r²SCAN", "program": "our DFT code", "known_error": "In our tests on 74 crystals, 83 quadrupole couplings of various elements lay typically 10% from the measured ones, and within 25% four times in five, though small ones can be far off."}, "notes": ["The gradients are for atoms at rest. Vzz is the tensor's principal value of largest size. A coupling is the size of eQVzz/h, for the isotope's tabulated quadrupole moment Q (Stone, IAEA, INDC(NDS)-0833, 2021). A site's number counts its element's sites in the structure's order."], "caution": "Some of these results are doubtful; see the notes after them.", "structure": {"cell": {"a": 7.37, "c": 4.265}, "sites": [["Ca", "3f", 0.4141, 0, 0], ["Mg", "3g", 0.7568, 0, 0.5], ["Pd", "1a", 0, 0, 0], ["Pd", "2d", "1/3", "2/3", 0.5]], "relaxed_in": "r²SCAN", "starting_structure": "a calculated one from the Open Quantum Materials Database"}, "values": {"sites": {"Ca": {"Vzz_1e21_V_per_m2": -0.9, "asymmetry": 0.02, "isotope": "43Ca", "quadrupole_coupling_size_MHz": 0.887, "highest_NQR_line_MHz": 0.19}, "Mg": {"Vzz_1e21_V_per_m2": -0.63, "asymmetry": 0.74, "Vzz_axis": "at right angles to c", "isotope": "25Mg", "quadrupole_coupling_size_MHz": 3.02, "highest_NQR_line_MHz": 0.833}, "Pd1": {"Vzz_1e21_V_per_m2": null}, "Pd2": {"Vzz_1e21_V_per_m2": 5.22, "asymmetry": 0.0, "isotope": "105Pd", "quadrupole_coupling_size_MHz": 83.3, "highest_NQR_line_MHz": 25.0}}}, "ground_state": {"method": "r²SCAN", "program": "our DFT code", "energy_above_hull_meV_per_atom": 9, "magnetic_order": "none"}, "notes_on_the_results": {"notes": ["In 10²¹ V/m², Vzz comes out as −0.03 (asymmetry 0.00) at Pd1. That isn't given as a value, since it changes much with the k-points.", "The gradient at Pd2 is what is left of large parts that cancel. In our repeats of gradients over 0.3 × 10²¹ V/m² that passed our other checks, our DFT code's and VASP's sizes differed by over a quarter at 3 of 36 sites of Pd and 12 of 55 of Pt.", "At Ca and Pd2, a coarser mesh of k-points may change the gradient by up to a quarter, or by 0.04 × 10²¹ V/m² where it is small.", "The remaining notes are on the crystal's structure and ground state.", "The crystal lies 9 meV per atom above another structure of this formula, one from the Materials Project in space group Pnma."]}, "run_times": {"this_property": ["Our DFT code, r²SCAN single point with electric field gradients (9 atoms, 2,299 k-points): 17 s on 16 vCPUs (AMD EPYC).", "Our DFT code, r²SCAN single point with electric field gradients (9 atoms, 1,215 k-points): 29 s on 4 vCPUs (AMD EPYC).", "Together these used 6.5 vCPU-minutes."]}}